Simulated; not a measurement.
{"formula": "Ce3AgS6", "space_group": "Cmc2_1", "property": "refractive index and optical absorption", "method": {"name": "r²SCAN by independent particles, moved to HSE06's gap, without excitons, local fields, phonons or spin–orbit coupling", "program": "dft", "known_error": "We have no test on magnets, and in our tests on 54 other crystals with direct gaps over 1.2 eV, it missed the refractive index measured below the gap by 3% on average."}, "notes": ["In a magnet one shift for all transitions is crude, and those within an ion's own shell, which colour many such crystals, are missing. r²SCAN misplaces the f levels of Ce, so the transitions from or to them are unreliable.", "Spin–orbit coupling, which is left out, splits a partly filled f shell, and may change the gap and this spectrum markedly.", "The onsets share the error of HSE06's gap. We have no test on such magnets, and in our tests on 44 magnetic insulators of 3d metals HSE06 missed the measured gap by 0.7 eV on average.", "Coordinates of k are in the reciprocal axes of the conventional cell.", "The remaining notes are on the crystal's structure and ground state.", "r²SCAN leaves the 4f electron of trivalent Ce at the Fermi level, which can make an insulator a metal. A partly filled 4f shell has several states in r²SCAN, and a calculation can end in one that is up to 0.1 eV per atom above the lowest.", "Beside the open 4f shell of trivalent Ce, Eu or Yb, the gap in r²SCAN usually opens at the 4f levels, and was 4 to 8 times too narrow in our tests on five oxides.", "r²SCAN can choose the wrong magnetic order, or give one to a crystal that really has none."], "caution": "The crystal's structure or ground state is in some doubt; see the notes after the results.", "structure": {"cell": {"a": 10.802, "b": 13.33, "c": 6.68}, "sites": [["Ag", "4a", 0, 0.1979, 0], ["Ce", "4a", 0, 0.3922, 0.3776], ["Ce", "8b", 0.1795, 0.1032, 0.4666], ["S", "4a", 0, 0.0267, 0.1772], ["S", "4a", 0, 0.2277, 0.631], ["S", "8b", 0.1596, 0.4716, 0.669], ["S", "8b", 0.1767, 0.273, 0.2084]], "relaxed_in": "r²SCAN", "starting_structure": "a calculated one from the Alexandria database"}, "values": {"refractive_index_at_long_wavelengths": 3.99, "electronic_permittivity": 16.8, "refractive_index_at_589_nm": 2.89, "refractive_index_at_589_nm_by_polarisation": {"along a": 2.96, "along b": 2.7, "along c": 3.02}, "birefringence_at_long_wavelengths": 2.139, "birefringence_at_589_nm": 0.324, "abbe_number": null, "onset_of_direct_absorption_at_1_per_μm_eV": 0.26, "onset_above_band_gap_eV": 0.04, "onset_of_direct_absorption_at_10_per_μm_eV": 1.34, "direct_absorption_at_589_nm_per_μm": 27, "efficiency_of_an_ideal_solar_cell_0.5_μm_thick_by_direct_absorption_percent": 1.7}, "ground_state": {"method": "r²SCAN", "program": "dft", "energy_above_hull_meV_per_atom": 17, "magnetic_order": "antiferromagnetic", "kind_of_order_is_decided_in_this_method": false}, "notes_on_the_results": {"notes": ["Every transition is moved up by 0.08 eV, which makes the least direct gap 0.26 eV, as in HSE06. The band gap in HSE06 is 0.22 eV, and without phonons nothing is absorbed between the two.", "The transition across r²SCAN's least direct gap, at the zone-boundary point k = (0.5, 0.5, 0.5), is weak: its Kane energy 2|p|²/m is 0.01 eV, as a mean over polarisations (0.04 along a, 0.00 along b and 0.00 along c). No transition at that point up to 3.0 eV higher has a mean Kane energy of 1 eV.", "Some polarisation reaches 1 per μm at 0.26 eV, and at 0.98 eV all of them do, a spread of 0.72 eV. By axis, it is first reached at 0.26 eV along a, 0.47 eV along b and 0.98 eV along c. In between, the strongest absorption falls back to 0.23 per μm, at 0.40 eV.", "Up to 7 eV, the mean ε₂, smoothed by 0.1 eV, has peaks of 10 at 0.3 eV, 8.0 at 1.9 eV and 8.5 at 7.0 eV.", "Light of 589 nm lies above the direct gap, so the index there is the real part of a complex one, which we haven't tested and which can change fast with the wavelength. The mean index doesn't rise from 656 nm to 486, where it is 3.14 and 2.46, so it has no Abbe number.", "The mean indices, the absorption, its onsets and the efficiency are from n and k averaged over the three principal polarisations, whose permittivities are the eigenvalues of the complex tensor. The electronic permittivity is the mean of those eigenvalues in the static limit, and so needn't be the mean index squared. At 589 nm the three polarisations have indices of 2.70, 2.96 and 3.02, and coefficients 4πk/λ of 29, 26 and 26 per μm. Where the polarisations differ much, a real film or powder can be far from their mean, depending on its grains' size and orientation.", "Sunlight (AM1.5G) offers 69.0 mA/cm² above the band gap of 0.22 eV, of which a film 500 nm thick on a mirror, with no reflection at its front, absorbs 63.0. With only the radiative loss of a perfect absorber with that gap, a film's efficiency would be 1.7%.", "At photon energies where a polarisation has a negative ε₁ and an ε₂ under 0.05, it reflects light and hardly absorbs it, so its k counts as zero in the absorption, the onsets and the efficiency.", "The remaining notes are on the crystal's structure and ground state.", "The magnetic order is undecided, since the lowest states are too close to rank with confidence."]}, "run_times": {"this_property": ["HSE06 single point with band energies, 5 runs (20 atoms, 3×3×3 k-mesh, spin-polarised): from 49 min (bands at 7 k-points) to 71 min (bands at 14 k-points) on 16 vCPUs (Intel Xeon), summing to 5.1 h.", "HSE06 single point with band energies (20 atoms, 3×3×3 k-mesh, bands at 7 k-points, spin-polarised): 38 min on 32 vCPUs (Intel Xeon).", "PBEsol+U single point, with its SCF unconverged, 2 runs (20 atoms, 8 k-points, spin-polarised): 12 to 18 min each on 4 vCPUs (Intel Xeon).", "PBEsol+U single point (20 atoms, 8 k-points, spin-polarised): 8.6 min on 16 vCPUs (Intel Xeon).", "PBEsol+U single point (20 atoms, 8 k-points, spin-polarised): 9.6 min on 4 vCPUs (Intel Xeon).", "PBEsol+U search for the lowest filling of the orbitals (20 atoms, 8 k-points, spin-polarised, light settings): 6.1 min on 16 vCPUs (Intel Xeon).", "r²SCAN single point with independent-particle optics, with its SCF unconverged (20 atoms, 90 k-points, 161 empty bands, spin-polarised): 8.4 min on 16 vCPUs (Intel Xeon).", "r²SCAN single point with independent-particle optics (20 atoms, 90 k-points, 161 empty bands, k·p interpolation between the k-points, spin-polarised): 52 min on 32 vCPUs (Intel Xeon).", "r²SCAN single point with independent-particle optics (20 atoms, 90 k-points, 1 k-point for the optics, 97 empty bands, spin-polarised): 13 min on 16 vCPUs (Intel Xeon).", "Together these used 143 vCPU-hours."]}}